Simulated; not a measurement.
{"formula": "Li2IrIn", "space_group": "F-43m", "property": "Mössbauer parameters", "of": {"nucleus": "193Ir"}, "method": {"name": "r²SCAN", "program": "dft", "known_error": "In our tests its isomer shifts missed 7 measured ones by 0.12 mm/s on average, of a range of 2.5, but none was in an alloy."}, "notes": ["The parameters are for atoms at rest. They are calculated with harder PAW data than usual. Velocities are for the γ ray of 73 keV.", "The isomer shift is against Ir metal, from the density at the nucleus by a straight line that is fitted to the measured shifts of 7 sites. So few sites make the known error itself unsure, and five of them are complex ions, which we calculated in salts of our own choice.", "The values leave out spin–orbit coupling."], "structure": {"cell": {"a": 6.262}, "sites": [["Li", "4a", 0, 0, 0], ["Li", "4c", 0.25, 0.25, 0.25], ["Ir", "4b", 0.5, 0.5, 0.5], ["In", "4d", 0.75, 0.75, 0.75]], "relaxed_in": "r²SCAN", "starting_structure": "a calculated one from the Materials Project"}, "values": {"sites": {"Ir": {"isomer_shift_mm_per_s": 0.21, "quadrupole_splitting_mm_per_s": 0}}}, "ground_state": {"method": "r²SCAN", "program": "dft", "energy_above_hull_meV_per_atom": 35, "magnetic_order": "none"}, "notes_on_the_results": {"notes": ["By Löwdin's projections, Ir's d orbitals hold 8.46 electrons. These counts move charge from anions to cations, so they compare only between sites with like neighbours, and to about 0.03 electron."]}, "run_times": {"this_property": ["r²SCAN single point with electric field gradients, 2 runs (4 atoms, 800 eV cutoff): 36 s (19×19×19 k-mesh) and 75 s (25×25×25 k-mesh) on 4 vCPUs (AMD EPYC).", "r²SCAN single point (4 atoms, 15×15×15 k-mesh): 10 s on 4 vCPUs (AMD EPYC).", "Together these used 8.1 vCPU-minutes."]}}